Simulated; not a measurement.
{"formula": "Sr2Ge3O8", "space_group": "P2_1/c", "property": "spin–orbit splittings at the band edges", "method": {"name": "r²SCAN with spin–orbit coupling", "program": "dft", "known_error": "In our tests on 11 semiconductors with no atom heavier than tellurium, r²SCAN's split-off energies were typically 5% under the measured ones (in Carrier and Wei, arXiv:cond-mat/0403409), while its gaps are usually too narrow, and its spin splittings have had only one test against measurement (Sakano et al., arXiv:1205.3005)."}, "notes": ["The bands, and so the gap, were made self-consistent with spin–orbit coupling, with no atom moved.", "The crystal has an inversion, which with time reversal keeps every level twofold, so no band's spins are split.", "Coordinates of k are in the reciprocal axes of the conventional cell.", "The remaining notes are on the crystal's structure and ground state.", "The gap in r²SCAN is typically 20 to 30% too narrow, by our tests."], "structure": {"cell": {"a": 12.298, "b": 4.594, "c": 14.061, "beta": 93.91}, "sites": [["Sr", "4e", 0.0892, 0.2174, 0.1002], ["Sr", "4e", 0.3567, 0.7255, 0.0277], ["Ge", "4e", 0.1358, 0.175, 0.3846], ["Ge", "4e", 0.2173, 0.6766, 0.2664], ["Ge", "4e", 0.4764, 0.6693, 0.319], ["O", "4e", 0.0077, 0.2494, 0.4206], ["O", "4e", 0.1179, 0.6917, 0.8412], ["O", "4e", 0.1765, 0.1932, 0.7715], ["O", "4e", 0.2234, 0.7287, 0.6503], ["O", "4e", 0.2323, 0.2168, 0.4781], ["O", "4e", 0.3381, 0.7263, 0.3408], ["O", "4e", 0.455, 0.249, 0.075], ["O", "4e", 0.4966, 0.2078, 0.7965]], "relaxed_in": "r²SCAN", "starting_structure": "a calculated one from the Open Quantum Materials Database"}, "values": {"r²SCAN_gap_without_the_coupling_eV": 3.73, "r²SCAN_gap_with_the_coupling_eV": 3.73, "valence_top_at": "near k = (0.33, 0, 0.25)", "conduction_bottom_at": "Γ", "valence_spin_splitting_meV": 0, "valence_spin_splitting_coefficient_α_eV_Å": 0, "conduction_spin_splitting_meV": 0, "conduction_spin_splitting_coefficient_α_eV_Å": 0}, "ground_state": {"method": "r²SCAN", "program": "dft", "energy_above_hull_meV_per_atom": 33, "magnetic_order": "none"}, "notes_on_the_results": {"notes": ["Without the coupling, neither edge is a threefold level that lies clear of the other bands, so no split-off energy is given."]}, "run_times": {"this_property": ["r²SCAN+SOC single point with band energies (52 atoms, 12 k-points, with a search for the band edges over many further k-points): 63 s on 16 vCPUs (AMD EPYC)."]}}